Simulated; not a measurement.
{"formula": "SnTe", "space_group": "R3m", "property": "electric field gradients and quadrupole couplings", "method": {"name": "r²SCAN+rVV10", "program": "dft", "known_error": "In our tests on 74 crystals, 83 quadrupole couplings of various elements lay typically 10% from the measured ones, and within 25% four times in five, though small ones can be far off."}, "notes": ["The gradients are for atoms at rest. Vzz is the tensor's principal value of largest size.", "Spin–orbit coupling is left out, which can move the gradients at and beside Sn and Te. In our tests it moved some heavy elements' by next to nothing, and Bi's in Bi₂Se₃ by over half.", "The remaining notes are on the crystal's structure and ground state.", "The ground state's two gaps alone don't show whether spin–orbit coupling has inverted the bands.", "With spin–orbit coupling a gap in r²SCAN+rVV10 is usually too narrow, unless the bands are inverted, so it needn't be nearer the real one than the gap without."], "caution": "The crystal's structure or ground state is in some doubt; see the notes after the results.", "structure": {"cell": {"a": 4.469, "c": 11.078}, "sites": [["Sn", "3a", 0, 0, 0], ["Te", "3a", 0, 0, 0.4852]], "relaxed_in": "r²SCAN+rVV10", "starting_structure": "a calculated one from the Open Quantum Materials Database"}, "values": {"sites": {"Sn": {"Vzz_1e21_V_per_m2": -0.79, "asymmetry": 0.0, "Vzz_axis": "along c"}, "Te": {"Vzz_1e21_V_per_m2": -0.85, "asymmetry": 0.0}}}, "ground_state": {"method": "r²SCAN+rVV10", "program": "dft", "energy_above_hull_meV_per_atom": 0, "magnetic_order": "none"}, "notes_on_the_results": {"notes": ["By Löwdin's projections, Sn's p orbital along the axis of Vzz holds 0.67 electrons, and the two across it 0.66 each on average. These counts move charge from anions to cations, so they compare only between sites with like neighbours, and to about 0.03 electron. In our tests an imbalance of under 0.2 electron followed the gradient poorly.", "The remaining notes are on the crystal's structure and ground state.", "In r²SCAN+rVV10, a gap as narrow as this crystal's is often half the real one, or less."]}, "run_times": {"this_property": ["r²SCAN+rVV10 single point with electric field gradients (2 atoms, 9×9×9 k-mesh): 4 s on 4 vCPUs (AMD EPYC).", "r²SCAN+rVV10 single point (2 atoms, 9×9×9 k-mesh): 5 s on 4 vCPUs (AMD EPYC).", "Together these used 36 vCPU-seconds."]}}